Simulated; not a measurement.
{"formula": "AgCo3Pd2Se8", "space_group": "R3m", "property": "optical response and colour of a metal", "method": {"name": "r²SCAN", "program": "dft", "known_error": "In our tests on 21 metals, its reflectance near 633 nm missed the measured one by 4 percentage points in the median, but by 19 to 28 in copper, TiN and AuAl₂, and in an earlier test by 38 in VN."}, "notes": ["The spectrum is that of independent particles, without local fields or spin–orbit coupling. The free electrons' damping isn't calculated, but taken as 0.1 eV. The transitions between bands are smeared by 0.1 eV, and their lifetimes, which would smooth peaks and dips, are left out.", "A reflectance is a flat surface's at normal incidence, and the colour is that of its mirror reflection in daylight. They and ε are means over polarisations. The film is free-standing and has that mean ε, and the sunlight is AM1.5G. The sphere is far smaller than the wavelength, and a value for a range is a mean over photon energy.", "The lowest plasmon is taken as the first energy at which ε₁ rises through zero with an ε₂ under 2, or under 5 if that zero is sharp. The strongest peak of energy loss can lie far higher. Over 8 eV ε₁ often grazes zero, so the plasmon can be many eV wide, and another zero could have counted. Its energy hasn't been tested against measurement."], "values": {"unscreened_plasma_energy_of_free_electrons_eV": 2.57, "least_unscreened_plasma_energy_over_polarisations_eV": 2.41, "polarisation_of_plasmon_and_onset": "along c", "lowest_plasmon_eV": 19.79, "interband_onset_eV": null, "reflectance_percent": {"450 nm": 46, "550 nm": 48, "633 nm": 48, "650 nm": 48}, "permittivity_at_633_nm": {"ε1": 4.8, "ε2": 18}, "interband_ε2": {"0.5 eV": 20, "0.75 eV": 32, "1 eV": 17, "1.25 eV": 20, "1.5 eV": 19, "2 eV": 18, "3 eV": 11, "5 eV": 4.2}, "colour_CIELAB": {"L*": 75, "a*": 0, "b*": 3, "C*": 3}, "sunlight_absorbed_by_an_opaque_piece_percent": 51, "daylight_through_a_10_nm_film_percent": 28, "width_of_hyperbolic_range_eV": 0.0, "absorption_of_a_small_sphere_in_water_um2_per_um3": {"400 to 700 nm": 17, "700 to 1350 nm": 5.7}, "mean_interband_ε2_from_800_to_2500_nm": 22}, "structure": {"cell": {"a": 7.116, "c": 18.461}, "sites": [["Ag", "3a", 0, 0, 0], ["Co", "9b", 0.1667, 0.8333, 0.4658], ["Pd", "3a", 0, 0, 0.2612], ["Pd", "3a", 0, 0, 0.6328], ["Se", "3a", 0, 0, 0.3971], ["Se", "3a", 0, 0, 0.8643], ["Se", "9b", 0.148, 0.852, 0.7272], ["Se", "9b", 0.1823, 0.8177, 0.2062]], "relaxed_in": "r²SCAN", "starting_structure": "a calculated one from the Alexandria database"}, "ground_state": {"method": "r²SCAN", "program": "dft", "energy_above_hull_meV_per_atom": 14, "magnetic_order": "none"}, "notes_on_the_results": {"notes": ["The free electrons' plasma energy is 2.57 eV (2.4 across c and 2.9 along c). The plasmon is given for light polarised along c, where the crystal conducts best. That polarisation's ε₁ first rises through zero at 0.57 eV, but with an ε₂ of 20 that is too damped to count as a plasmon. The lowest zero that is sharp, or has little loss, is the plasmon at 19.79 eV.", "Up to 8 eV, the mean ε₂ of the transitions between bands has local peaks of 33 at 0.7 eV and 5.1 at 7.0 eV. For light polarised along c, the ε₂ of the transitions between bands is already over 1 at 0.3 eV, the lowest energy that is looked at, so no onset is given. A clear window, in which it stays under 1 just above the plasmon, is looked for only where the plasmon lies under 5 eV.", "Between 0.5 and 5 eV, a small sphere of it in water absorbs with its most prominent peak at 4.32 eV, where its cross-section for each volume is 74 μm² per μm³ and ε is −1.2 + 4.5i for the polarisation that absorbs most. The sphere's plasmon needs ε₁ near −3.5 and a small ε₂.", "From 3.58 eV to 3.92 eV, ε₁ is negative for one polarisation and positive for another, and that is the widest of several such stretches. But to count as hyperbolic it has to be larger in size than ε₂ in both, and no such range is 0.05 eV wide. Within that stretch it comes nearest at 3.76 eV, where ε is −2.5 + 7.8i across c and 2.0 + 7.8i along c."]}, "run_times": {"this_property": ["r²SCAN single point with independent-particle optics (14 atoms, 6×6×6 k-mesh, 221 bands, k·p interpolation between the k-points): 3.8 min on 4 vCPUs (AMD EPYC)."]}}